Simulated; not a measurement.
{"material": "amorphous Hf₀.₉Al₀.₁O₁.₉₅ on Ge", "family": "amorphous insulators on silicon, germanium and other cubic channels", "design": {"channel": "Ge", "host": "Hf", "guest": "Al", "share": 0.1, "nitrogen": 0}, "what": "one periodic stack of amorphous Hf₀.₉Al₀.₁O₁.₉₅ and Ge(001), with two interfaces", "formula": "Al4Hf38Ge88O98", "method": "A stack is periodic, with two abrupt interfaces on Ge(001), and has no native oxide, interlayer, hydrogen or fixed charge. The insulator has just enough extra anions to take the electrons of the faces' cut bonds. The insulator was melted and quenched between the faces by the learned potential PET-MAD, with every mass set to 25 u, under restraints that keep the channel whole, its back bonds free of anions, the anions apart and the film unpolarised. Then r²SCAN relaxed it for up to about eight steps at one k-point, with the channel's inner planes held, and lined up the two sides by the potentials at their atoms. The insulator's edges are medians over 6 cells of the glass alone, which PET-MAD quenched and r²SCAN relaxed. They are from PBE0 with 1/ε∞ of exact exchange, in one snapshot of PET-MAD's zero-point and 300 K vibrations. The channel's edges are HSE06's at r²SCAN's lattice, with the valence edge raised as spin–orbit coupling raises r²SCAN's. The code is our DFT code, but for the channel's lattice and spin–orbit shift and the glass's ε∞, which are VASP's.", "check_against_measurements": {"summary": "This method failed its check, against internal photoemission from one group on 12 channels and photoemission from seven groups on silicon. Between channels, a change in the insulator's conduction edge over the channel's valence edge was 0.68 eV off (root mean square), where 0.5 was allowed and predicting no change gives 0.70. A change of insulator was 0.69 eV off for electrons, against 0.64, and 0.87 for holes, against 0.92. Without silica, both were about twice as far off as predicting no change. Against internal photoemission, the conduction edges of insulators other than silica lay 0.5 eV too low on silicon, on average, and 0.5 eV too high on germanium. Barriers for holes were 0.7 eV too high on average, and Al₂O₃'s and HfO₂'s on silicon 0.9 to 2.3 eV too high. Nine of the alloy channels weren't compared, SiGe among them. The channel's gap, which the barrier for electrons subtracts, is unchecked, as are the density, the permittivity and the bonds.", "properties": {}}, "caveats": ["The potential feels no long-range field, and it sets where the ions near the interface end up, and so the interface's dipole. Melting eight pairs again in r²SCAN moved their mean barriers by up to 0.7 eV, and the standard errors leave that out.", "A stack has a gap if r²SCAN gives it over 0.3 eV at its one k-point. The others are averaged in, and the mean is unsound if they are the majority.", "By our own rule, a cell is partly crystallised if its cations' strongest Bragg peak is over half a perfect crystal's. Glassy ones have 0.15 to 0.4 of it, and some lie between.", "The hybrid's gaps of these glasses can miss those of real films by about 2 eV either way. Silica's is 9.9 eV against a measured 8.9 (Afanas'ev and Stesmans, 2000)."], "against_photoemission": "This very pair wasn't compared. In the check's HfO₂ on Ge, the insulator's conduction edge over the channel's valence edge is 0.52 eV above one group's measured value, and the barrier for holes is within 0.1 eV of what follows from that group's gap of the insulator. This design may miss by another amount.", "this_stack": {"electron_barrier_ev": 2.507, "hole_barrier_ev": 2.94, "r2scan_gap_at_one_k_point_ev": 0.279}, "mean_of_all_stacks": {"electron_barrier_ev": 2.738, "hole_barrier_ev": 2.711, "percent_with_a_gap": 80.0}, "partly_crystallised": false, "strongest_bragg_peak_of_the_cations": 0.204, "mean_atom_of_the_channel_faces": {"bonds_to_insulator_anions": 2.0, "bonds_to_insulator_cations": 0.0, "bonds_along_the_face": 0.0, "share_with_under_four_bonds": 0.062}, "largest_force_left_ev_angstrom": 0.074, "quench_ps": 13.8, "structure_from_learned_potential": {"lattice_angstrom": [[11.361, 0.0, 0.0], [0.0, 11.361, 0.0], [0.0, 0.0, 30.944]], "sites_fractional": [["Ge", 0.0082, 0.0285, 0.4645], ["Ge", 0.2486, 0.2149, 0.4604], ["Ge", 0.995, 0.4774, 0.4768], ["Ge", 0.2878, 0.7784, 0.4629], ["Ge", 0.4886, 0.9871, 0.446], ["Ge", 0.766, 0.2639, 0.4593], ["Ge", 0.5339, 0.4972, 0.4646], ["Ge", 0.7343, 0.7147, 0.4554], ["Ge", 0.128, 0.3748, 0.4208], ["Ge", 0.3673, 0.1184, 0.4048], ["Ge", 0.12, 0.8706, 0.4204], ["Ge", 0.3826, 0.6172, 0.4192], ["Ge", 0.6323, 0.376, 0.4107], ["Ge", 0.8751, 0.1246, 0.4123], ["Ge", 0.6295, 0.8612, 0.4101], ["Ge", 0.8849, 0.5997, 0.4164], ["Ge", 0.0047, 0.2535, 0.3692], ["Ge", 0.2371, 0.9901, 0.3665], ["Ge", 0.9972, 0.7446, 0.3716], ["Ge", 0.2507, 0.4976, 0.3717], ["Ge", 0.5005, 0.2502, 0.367], ["Ge", 0.7501, 0.9974, 0.3677], ["Ge", 0.4965, 0.7426, 0.3674], ["Ge", 0.7536, 0.5006, 0.3658], ["Ge", 0.125, 0.125, 0.3212], ["Ge", 0.375, 0.375, 0.3212], ["Ge", 0.125, 0.625, 0.3212], ["Ge", 0.375, 0.875, 0.3212], ["Ge", 0.625, 0.125, 0.3212], ["Ge", 0.875, 0.375, 0.3212], ["Ge", 0.625, 0.625, 0.3212], ["Ge", 0.875, 0.875, 0.3212], ["Ge", 0.0, 0.0, 0.2754], ["Ge", 0.25, 0.25, 0.2754], ["Ge", 0.0, 0.5, 0.2754], ["Ge", 0.25, 0.75, 0.2754], ["Ge", 0.5, 0.0, 0.2754], ["Ge", 0.75, 0.25, 0.2754], ["Ge", 0.5, 0.5, 0.2754], ["Ge", 0.75, 0.75, 0.2754], ["Ge", 0.125, 0.375, 0.2295], ["Ge", 0.375, 0.125, 0.2295], ["Ge", 0.125, 0.875, 0.2295], ["Ge", 0.375, 0.625, 0.2295], ["Ge", 0.625, 0.375, 0.2295], ["Ge", 0.875, 0.125, 0.2295], ["Ge", 0.625, 0.875, 0.2295], ["Ge", 0.875, 0.625, 0.2295], ["Ge", 0.0, 0.25, 0.1836], ["Ge", 0.25, 0.0, 0.1836], ["Ge", 0.0, 0.75, 0.1836], ["Ge", 0.25, 0.5, 0.1836], ["Ge", 0.5, 0.25, 0.1836], ["Ge", 0.75, 0.0, 0.1836], ["Ge", 0.5, 0.75, 0.1836], ["Ge", 0.75, 0.5, 0.1836], ["Ge", 0.125, 0.125, 0.1377], ["Ge", 0.375, 0.375, 0.1377], ["Ge", 0.125, 0.625, 0.1377], ["Ge", 0.375, 0.875, 0.1377], ["Ge", 0.625, 0.125, 0.1377], ["Ge", 0.875, 0.375, 0.1377], ["Ge", 0.625, 0.625, 0.1377], ["Ge", 0.875, 0.875, 0.1377], ["Ge", 0.0026, 0.9934, 0.0903], ["Ge", 0.2499, 0.2557, 0.0877], ["Ge", 0.0028, 0.5041, 0.0873], ["Ge", 0.2531, 0.7503, 0.0901], ["Ge", 0.4982, 0.0063, 0.0869], ["Ge", 0.7531, 0.2508, 0.0906], ["Ge", 0.5054, 0.4975, 0.0935], ["Ge", 0.7459, 0.7603, 0.0899], ["Ge", 0.1325, 0.3858, 0.0377], ["Ge", 0.3813, 0.1405, 0.0373], ["Ge", 0.1416, 0.8829, 0.0403], ["Ge", 0.3891, 0.6267, 0.0487], ["Ge", 0.6378, 0.3897, 0.0457], ["Ge", 0.8862, 0.129, 0.0471], ["Ge", 0.6347, 0.8934, 0.0397], ["Ge", 0.8762, 0.6425, 0.0436], ["Ge", 0.0121, 0.2408, 0.998], ["Ge", 0.2232, 0.0456, 0.9939], ["Ge", 0.948, 0.7663, 0.9825], ["Ge", 0.2926, 0.4969, 0.9966], ["Ge", 0.5063, 0.2897, 0.9956], ["Ge", 0.7809, 0.0115, 0.9932], ["Ge", 0.5229, 0.7397, 0.0024], ["Ge", 0.7335, 0.5399, 0.9978], ["O", 0.0866, 0.1751, 0.8451], ["Hf", 0.9581, 0.4491, 0.6315], ["O", 0.2721, 0.5902, 0.9505], ["O", 0.4823, 0.5797, 0.897], ["Hf", 0.8967, 0.2478, 0.5469], ["Hf", 0.248, 0.2763, 0.8416], ["Hf", 0.4248, 0.1645, 0.6392], ["O", 0.7779, 0.378, 0.6604], ["O", 0.5654, 0.537, 0.8088], ["Hf", 0.1543, 0.2422, 0.6118], ["O", 0.5824, 0.2938, 0.9439], ["Hf", 0.8431, 0.7697, 0.8721], ["O", 0.3922, 0.1678, 0.7032], ["O", 0.0663, 0.2194, 0.5593], ["O", 0.987, 0.8016, 0.5516], ["O", 0.3986, 0.8523, 0.5848], ["Hf", 0.5518, 0.937, 0.6017], ["O", 0.8574, 0.2345, 0.7189], ["O", 0.6952, 0.6544, 0.8792], ["Hf", 0.6505, 0.8811, 0.7754], ["O", 0.4451, 0.7824, 0.9534], ["Hf", 0.9589, 0.2965, 0.8361], ["O", 0.3851, 0.6109, 0.7395], ["O", 0.8945, 0.3989, 0.5751], ["O", 0.1631, 0.9552, 0.8478], ["Hf", 0.8037, 0.4261, 0.7277], ["Hf", 0.8408, 0.8968, 0.5448], ["Hf", 0.297, 0.4943, 0.6273], ["O", 0.2673, 0.3801, 0.7914], ["O", 0.4094, 0.4048, 0.9718], ["O", 0.6905, 0.0138, 0.731], ["O", 0.7012, 0.8584, 0.9019], ["Hf", 0.4372, 0.6675, 0.7997], ["Hf", 0.2352, 0.7225, 0.7203], ["Hf", 0.4781, 0.409, 0.9014], ["O", 0.9197, 0.0369, 0.5132], ["O", 0.0133, 0.2487, 0.652], ["O", 0.4764, 0.9965, 0.7785], ["O", 0.6318, 0.6138, 0.4806], ["Hf", 0.0176, 0.7762, 0.6114], ["O", 0.2996, 0.3873, 0.8936], ["O", 0.8695, 0.4021, 0.8801], ["O", 0.5881, 0.2506, 0.6464], ["O", 0.9077, 0.1543, 0.7975], ["Hf", 0.9184, 0.7606, 0.7659], ["O", 0.4502, 0.3086, 0.8405], ["O", 0.2937, 0.6208, 0.8386], ["Hf", 0.1829, 0.5217, 0.8907], ["Hf", 0.3324, 0.0541, 0.7424], ["Al", 0.2703, 0.992, 0.8881], ["O", 0.5304, 0.7883, 0.8334], ["O", 0.4366, 0.9895, 0.6511], ["O", 0.7397, 0.0945, 0.9465], ["O", 0.556, 0.045, 0.8783], ["O", 0.853, 0.8583, 0.6169], ["Hf", 0.7624, 0.9042, 0.6708], ["Hf", 0.7426, 0.5123, 0.8449], ["O", 0.1334, 0.1164, 0.4759], ["Hf", 0.5171, 0.6861, 0.6891], ["O", 0.6736, 0.0341, 0.6425], ["Hf", 0.7733, 0.1854, 0.6549], ["O", 0.5217, 0.3905, 0.5054], ["O", 0.7203, 0.0095, 0.8144], ["O", 0.1938, 0.339, 0.7019], ["O", 0.0547, 0.7768, 0.7178], ["Al", 0.9162, 0.5362, 0.9157], ["O", 0.7812, 0.8096, 0.7272], ["O", 0.792, 0.4818, 0.9488], ["O", 0.3468, 0.2203, 0.5044], ["O", 0.8985, 0.6002, 0.8607], ["O", 0.1477, 0.7081, 0.8966], ["O", 0.2536, 0.7307, 0.5138], ["O", 0.9746, 0.4469, 0.7012], ["O", 0.2316, 0.5726, 0.6797], ["O", 0.6703, 0.9151, 0.5577], ["O", 0.7796, 0.7798, 0.8094], ["O", 0.3301, 0.1269, 0.8762], ["O", 0.8987, 0.9468, 0.8694], ["O", 0.3925, 0.8918, 0.4748], ["O", 0.4594, 0.39, 0.7343], ["O", 0.8932, 0.9107, 0.9745], ["O", 0.6107, 0.2016, 0.8031], ["Hf", 0.2872, 0.4523, 0.7359], ["O", 0.1178, 0.1453, 0.9721], ["O", 0.1303, 0.4262, 0.6126], ["Hf", 0.0443, 0.26, 0.7171], ["O", 0.056, 0.4983, 0.9313], ["O", 0.3327, 0.3144, 0.6194], ["O", 0.9096, 0.2762, 0.9584], ["O", 0.1983, 0.7684, 0.6043], ["O", 0.3653, 0.7635, 0.6739], ["O", 0.1282, 0.1087, 0.7301], ["O", 0.5541, 0.0922, 0.48], ["Al", 0.0261, 0.5068, 0.7524], ["O", 0.3451, 0.589, 0.58], ["Hf", 0.1939, 0.7752, 0.8362], ["O", 0.2402, 0.9207, 0.7071], ["O", 0.1109, 0.7902, 0.9871], ["Hf", 0.7275, 0.0293, 0.882], ["O", 0.2443, 0.9613, 0.9445], ["O", 0.894, 0.5824, 0.7604], ["O", 0.6277, 0.6443, 0.9756], ["Hf", 0.5769, 0.3976, 0.6822], ["O", 0.2523, 0.0928, 0.6227], ["O", 0.4696, 0.523, 0.6577], ["Hf", 0.5523, 0.7447, 0.8954], ["O", 0.1564, 0.58, 0.7572], ["O", 0.7181, 0.2321, 0.513], ["O", 0.5009, 0.1152, 0.5777], ["O", 0.962, 0.6179, 0.6281], ["O", 0.6477, 0.3956, 0.8773], ["O", 0.6676, 0.5343, 0.709], ["O", 0.0009, 0.3635, 0.7746], ["Hf", 0.7669, 0.2946, 0.9226], ["Hf", 0.7482, 0.1461, 0.7669], ["Hf", 0.004, 0.0147, 0.8249], ["Hf", 0.4715, 0.1152, 0.83], ["O", 0.8135, 0.1912, 0.8733], ["O", 0.971, 0.9431, 0.7667], ["O", 0.7565, 0.3991, 0.7936], ["O", 0.6087, 0.8025, 0.6515], ["O", 0.8252, 0.1679, 0.5964], ["O", 0.3278, 0.8427, 0.8833], ["O", 0.8924, 0.0276, 0.6813], ["O", 0.3098, 0.1488, 0.795], ["O", 0.1046, 0.3984, 0.852], ["O", 0.5438, 0.7572, 0.7482], ["Hf", 0.2778, 0.9093, 0.6377], ["O", 0.0205, 0.7757, 0.8216], ["O", 0.8025, 0.8012, 0.4942], ["O", 0.911, 0.699, 0.9326], ["O", 0.6586, 0.3009, 0.7323], ["O", 0.0892, 0.9217, 0.6441], ["Al", 0.3084, 0.7318, 0.566], ["Hf", 0.0488, 0.9626, 0.7057], ["Hf", 0.2587, 0.7708, 0.9405], ["O", 0.2887, 0.7885, 0.7805], ["Hf", 0.5603, 0.3673, 0.7878], ["Hf", 0.5171, 0.2131, 0.5225], ["O", 0.8996, 0.3368, 0.4812]]}, "structure_after_r2scan": {"lattice_angstrom": [[11.361, 0.0, 0.0], [0.0, 11.361, 0.0], [0.0, 0.0, 30.944]], "sites_fractional": [["Ge", 0.0068, 0.0332, 0.4641], ["Ge", 0.2443, 0.2165, 0.4593], ["Ge", 0.9906, 0.4786, 0.4757], ["Ge", 0.2819, 0.781, 0.4617], ["Ge", 0.484, 0.9858, 0.4466], ["Ge", 0.7631, 0.2661, 0.4586], ["Ge", 0.5311, 0.5004, 0.4639], ["Ge", 0.7293, 0.7149, 0.4543], ["Ge", 0.1256, 0.3765, 0.4209], ["Ge", 0.3658, 0.1185, 0.4051], ["Ge", 0.1174, 0.8741, 0.4203], ["Ge", 0.3788, 0.6196, 0.4197], ["Ge", 0.6292, 0.3782, 0.4108], ["Ge", 0.8727, 0.127, 0.4127], ["Ge", 0.6269, 0.8633, 0.4103], ["Ge", 0.882, 0.6024, 0.4167], ["Ge", 0.0045, 0.2543, 0.3691], ["Ge", 0.2366, 0.9901, 0.3658], ["Ge", 0.9962, 0.745, 0.3707], ["Ge", 0.2497, 0.4975, 0.3708], ["Ge", 0.4999, 0.2497, 0.3665], ["Ge", 0.7498, 0.9974, 0.3673], ["Ge", 0.4952, 0.7426, 0.3672], ["Ge", 0.7537, 0.5011, 0.3654], ["Ge", 0.125, 0.125, 0.3212], ["Ge", 0.375, 0.375, 0.3212], ["Ge", 0.125, 0.625, 0.3212], ["Ge", 0.375, 0.875, 0.3212], ["Ge", 0.625, 0.125, 0.3212], ["Ge", 0.875, 0.375, 0.3212], ["Ge", 0.625, 0.625, 0.3212], ["Ge", 0.875, 0.875, 0.3212], ["Ge", 0.0, 0.0, 0.2754], ["Ge", 0.25, 0.25, 0.2754], ["Ge", 0.0, 0.5, 0.2754], ["Ge", 0.25, 0.75, 0.2754], ["Ge", 0.5, 0.0, 0.2754], ["Ge", 0.75, 0.25, 0.2754], ["Ge", 0.5, 0.5, 0.2754], ["Ge", 0.75, 0.75, 0.2754], ["Ge", 0.125, 0.375, 0.2295], ["Ge", 0.375, 0.125, 0.2295], ["Ge", 0.125, 0.875, 0.2295], ["Ge", 0.375, 0.625, 0.2295], ["Ge", 0.625, 0.375, 0.2295], ["Ge", 0.875, 0.125, 0.2295], ["Ge", 0.625, 0.875, 0.2295], ["Ge", 0.875, 0.625, 0.2295], ["Ge", 0.0, 0.25, 0.1836], ["Ge", 0.25, 0.0, 0.1836], ["Ge", 0.0, 0.75, 0.1836], ["Ge", 0.25, 0.5, 0.1836], ["Ge", 0.5, 0.25, 0.1836], ["Ge", 0.75, 0.0, 0.1836], ["Ge", 0.5, 0.75, 0.1836], ["Ge", 0.75, 0.5, 0.1836], ["Ge", 0.125, 0.125, 0.1377], ["Ge", 0.375, 0.375, 0.1377], ["Ge", 0.125, 0.625, 0.1377], ["Ge", 0.375, 0.875, 0.1377], ["Ge", 0.625, 0.125, 0.1377], ["Ge", 0.875, 0.375, 0.1377], ["Ge", 0.625, 0.625, 0.1377], ["Ge", 0.875, 0.875, 0.1377], ["Ge", 0.998, 0.9943, 0.0916], ["Ge", 0.2469, 0.2562, 0.0887], ["Ge", 0.0005, 0.5046, 0.0884], ["Ge", 0.2498, 0.7512, 0.0913], ["Ge", 0.4969, 0.0049, 0.0884], ["Ge", 0.7503, 0.2515, 0.0923], ["Ge", 0.5027, 0.4989, 0.0947], ["Ge", 0.7443, 0.7586, 0.091], ["Ge", 0.1246, 0.3832, 0.0392], ["Ge", 0.3746, 0.1354, 0.0394], ["Ge", 0.1334, 0.8797, 0.042], ["Ge", 0.3811, 0.6239, 0.0502], ["Ge", 0.6318, 0.3866, 0.0474], ["Ge", 0.8769, 0.1252, 0.0491], ["Ge", 0.6271, 0.8866, 0.0413], ["Ge", 0.8706, 0.6376, 0.0446], ["Ge", 0.0023, 0.237, 0.0013], ["Ge", 0.214, 0.0406, 0.9969], ["Ge", 0.9384, 0.7574, 0.9832], ["Ge", 0.2826, 0.4946, 0.9997], ["Ge", 0.4951, 0.2862, 0.001], ["Ge", 0.7731, 0.0014, 0.9974], ["Ge", 0.5132, 0.7344, 0.004], ["Ge", 0.7253, 0.5351, 0.9997], ["O", 0.0714, 0.1808, 0.8446], ["Hf", 0.9434, 0.4523, 0.6322], ["O", 0.258, 0.5863, 0.954], ["O", 0.4694, 0.5632, 0.9011], ["Hf", 0.8842, 0.2533, 0.5472], ["Hf", 0.2392, 0.2755, 0.8434], ["Hf", 0.4099, 0.1665, 0.6413], ["O", 0.7548, 0.3876, 0.6621], ["O", 0.5462, 0.5135, 0.8074], ["Hf", 0.1389, 0.247, 0.6153], ["O", 0.569, 0.282, 0.9499], ["Hf", 0.8259, 0.7577, 0.871], ["O", 0.3809, 0.1609, 0.7058], ["O", 0.0526, 0.2227, 0.5632], ["O", 0.9795, 0.8052, 0.5522], ["O", 0.3876, 0.8543, 0.5853], ["Hf", 0.5391, 0.9461, 0.5999], ["O", 0.8289, 0.2445, 0.7207], ["O", 0.6783, 0.6424, 0.875], ["Hf", 0.6344, 0.8921, 0.7744], ["O", 0.4323, 0.7738, 0.9555], ["Hf", 0.9481, 0.3102, 0.8321], ["O", 0.3698, 0.6099, 0.7401], ["O", 0.8786, 0.4033, 0.5764], ["O", 0.1343, 0.9505, 0.8522], ["Hf", 0.7778, 0.4413, 0.7289], ["Hf", 0.835, 0.8986, 0.5429], ["Hf", 0.288, 0.499, 0.625], ["O", 0.3021, 0.3903, 0.7925], ["O", 0.3952, 0.3966, 0.9767], ["O", 0.6754, 0.0315, 0.7347], ["O", 0.6855, 0.8427, 0.905], ["Hf", 0.4165, 0.6625, 0.8007], ["Hf", 0.2224, 0.7235, 0.7217], ["Hf", 0.4638, 0.3931, 0.9062], ["O", 0.9149, 0.0385, 0.5125], ["O", 0.9887, 0.2539, 0.6523], ["O", 0.4548, 0.9887, 0.7814], ["O", 0.6299, 0.615, 0.481], ["Hf", 0.0085, 0.7772, 0.6118], ["O", 0.2822, 0.3793, 0.8986], ["O", 0.8589, 0.3864, 0.8834], ["O", 0.5738, 0.2508, 0.6511], ["O", 0.8848, 0.1596, 0.7999], ["Hf", 0.9015, 0.7637, 0.7676], ["O", 0.4329, 0.295, 0.8495], ["O", 0.276, 0.6182, 0.8423], ["Hf", 0.1722, 0.5177, 0.8929], ["Hf", 0.3149, 0.0535, 0.745], ["Al", 0.2467, 0.9882, 0.8903], ["O", 0.5034, 0.7747, 0.8383], ["O", 0.4258, 0.9912, 0.6509], ["O", 0.7247, 0.0805, 0.9516], ["O", 0.5335, 0.0427, 0.8862], ["O", 0.8477, 0.8607, 0.6189], ["Hf", 0.7527, 0.9074, 0.6696], ["Hf", 0.7216, 0.4894, 0.8457], ["O", 0.1302, 0.1204, 0.4779], ["Hf", 0.5086, 0.6909, 0.6906], ["O", 0.663, 0.038, 0.6437], ["Hf", 0.7571, 0.1904, 0.6549], ["O", 0.5181, 0.3926, 0.5047], ["O", 0.6785, 0.0196, 0.8188], ["O", 0.1708, 0.3311, 0.7017], ["O", 0.0402, 0.7757, 0.7216], ["Al", 0.9016, 0.5253, 0.9162], ["O", 0.769, 0.8227, 0.7285], ["O", 0.7804, 0.4749, 0.9511], ["O", 0.3419, 0.2248, 0.504], ["O", 0.8771, 0.5845, 0.8619], ["O", 0.1316, 0.7032, 0.9001], ["O", 0.2398, 0.7386, 0.5128], ["O", 0.9515, 0.4468, 0.7022], ["O", 0.2227, 0.5704, 0.6796], ["O", 0.6669, 0.9142, 0.5611], ["O", 0.7612, 0.7902, 0.8101], ["O", 0.3071, 0.1205, 0.8763], ["O", 0.8758, 0.9401, 0.8698], ["O", 0.3892, 0.8902, 0.4756], ["O", 0.4268, 0.391, 0.7214], ["O", 0.8881, 0.9039, 0.9793], ["O", 0.57, 0.2101, 0.799], ["Hf", 0.262, 0.4518, 0.7319], ["O", 0.1094, 0.1415, 0.9768], ["O", 0.1167, 0.4298, 0.6148], ["Hf", 0.018, 0.2561, 0.7173], ["O", 0.0424, 0.4906, 0.932], ["O", 0.3215, 0.3193, 0.6213], ["O", 0.8962, 0.2673, 0.9627], ["O", 0.1891, 0.7692, 0.6045], ["O", 0.3507, 0.7675, 0.6762], ["O", 0.1101, 0.1097, 0.7322], ["O", 0.5461, 0.0881, 0.4831], ["Al", 0.0085, 0.5082, 0.7511], ["O", 0.3301, 0.591, 0.5768], ["Hf", 0.1716, 0.7712, 0.8391], ["O", 0.2262, 0.9202, 0.7109], ["O", 0.1002, 0.7848, 0.9904], ["Hf", 0.7052, 0.017, 0.8864], ["O", 0.2319, 0.958, 0.9475], ["O", 0.8769, 0.585, 0.7607], ["O", 0.6185, 0.6386, 0.9781], ["Hf", 0.5632, 0.4107, 0.6786], ["O", 0.237, 0.0972, 0.6273], ["O", 0.4611, 0.5374, 0.6531], ["Hf", 0.5403, 0.7284, 0.8976], ["O", 0.1413, 0.5762, 0.7569], ["O", 0.7116, 0.2334, 0.5121], ["O", 0.4901, 0.1201, 0.5796], ["O", 0.9513, 0.6211, 0.6308], ["O", 0.635, 0.3821, 0.8833], ["O", 0.6463, 0.5538, 0.7079], ["O", 0.0156, 0.3627, 0.7731], ["Hf", 0.7539, 0.282, 0.9258], ["Hf", 0.7233, 0.1676, 0.77], ["Hf", 0.9807, 0.024, 0.8286], ["Hf", 0.461, 0.1042, 0.8337], ["O", 0.7859, 0.1753, 0.8781], ["O", 0.9649, 0.9417, 0.7722], ["O", 0.789, 0.3856, 0.7976], ["O", 0.5985, 0.8086, 0.6547], ["O", 0.8061, 0.176, 0.5964], ["O", 0.304, 0.841, 0.8854], ["O", 0.8833, 0.0317, 0.6848], ["O", 0.3026, 0.1577, 0.7961], ["O", 0.1009, 0.4038, 0.8494], ["O", 0.5292, 0.7597, 0.7517], ["Hf", 0.2684, 0.9085, 0.6389], ["O", 0.9982, 0.7564, 0.825], ["O", 0.7951, 0.8025, 0.4939], ["O", 0.8972, 0.6916, 0.9337], ["O", 0.6319, 0.335, 0.7385], ["O", 0.0803, 0.9166, 0.6475], ["Al", 0.2964, 0.7363, 0.5644], ["Hf", 0.0359, 0.9611, 0.7084], ["Hf", 0.245, 0.7673, 0.9423], ["O", 0.2698, 0.7815, 0.7836], ["Hf", 0.4847, 0.3609, 0.7843], ["Hf", 0.5101, 0.2165, 0.5219], ["O", 0.8942, 0.3386, 0.4824]]}, "definitions": "The barrier for holes is the channel's valence edge less the insulator's, and that for electrons is the insulator's conduction edge less the channel's. By our own rule, the glass's valence edge passes over one filled level for every 20 anions, which in oxides usually puts it 0.2 to 0.7 eV under the highest, and with nitrogen can put it further. Its conduction edge passes over up to as many empty levels that are spread over fewer than ten atoms.", "run_times": ["r²SCAN and HSE06 on the channel's crystal in our DFT code (8 atoms): 44 s on 16 vCPUs (Intel Xeon).", "melt, quench and vibrations of the glass with PET-MAD, 6 runs (103 atoms): 2,058 to 2,235 s each on 4 vCPUs (AMD EPYC).", "r²SCAN relaxation of the glass in our DFT code, 6 runs (103 atoms): 117 to 565 s each on 16 vCPUs (AMD EPYC, Intel Xeon).", "levels of the glass in our DFT code, once with HSE06 and twice with dielectric-dependent PBE0, 6 runs (103 atoms): 446 to 1,844 s each on 16 vCPUs (AMD EPYC, Intel Xeon).", "melt and quench of the insulator on the channel with PET-MAD, 10 runs (228 atoms): 587 to 1,546 s each on 16 vCPUs (AMD EPYC, Intel Xeon).", "r²SCAN relaxation of the stack in our DFT code, 10 runs (228 atoms): 401 to 792 s each on 16 vCPUs (AMD EPYC, Intel Xeon)."]}